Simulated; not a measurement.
{"formula": "Pd5AuAl6", "space_group": "Cmmm", "property": "orbital make-up of the electronic states", "method": {"name": "r²SCAN, with Löwdin's projections of the states", "program": "our DFT code", "known_error": "In our tests on 61 crystals, our DFT code and VASP agreed within 0.05 eV on a centre and 1 point on a share nine times in ten, but another choice of orbitals often changes a share by 10 to 60% of itself, and typically moves a centre by 0.1 eV, or by 0.3 for an early metal's d and 0.7 for a metal's p."}, "notes": ["Our DFT code projects the states on free atoms' orbitals, made orthogonal by Löwdin's method, and our own script averages over energy, so counts and shares are approximate.", "A shell's centre is the mean energy of the middle 80% of its filled states, over all its element's atoms, and its marks are the means around their 10% and 90% points. Its count includes its share of the bonds, so a formally empty shell has one too.", "Energies are from the Fermi level, and states are counted down to −12 eV, or −17 for Al 3p. A shell may have gaps between its marks, so its centre is a mean and needn't be a level. Weight in a distant band can pull a mark far out, and the centre too.", "Densities of states are of both spins, and are converged to about 5%, except beside narrow peaks and in dips. Those at the Fermi level are averaged over about 0.1 eV, so beside a steep edge they take in its tail.", "The rest of the states lies in shells that aren't named, such as most elements' outer s, or in no orbital, as between the atoms. Most metals' empty p shells aren't projected on, so their neighbours' counts and shares take in part of that weight.", "These states are calculated without spin–orbit coupling, which would split Au 5d."], "values": {"filled_shells": {"Pd 4d": {"electrons_per_atom": 9.4, "centre_eV": -4.12, "lower_mark_eV": -6.1, "upper_mark_eV": -2.3}, "Au 5d": {"electrons_per_atom": 9.6, "centre_eV": -6.17, "lower_mark_eV": -7.7, "upper_mark_eV": -3.9}, "Al 3p": {"electrons_per_atom": 2.2, "centre_eV": -4.46, "lower_mark_eV": -8.3, "upper_mark_eV": -0.8}}, "states_at_the_fermi_level_per_eV_per_atom": 0.27, "mean_states_per_eV_per_atom_in_ranges_from_the_fermi_level": {"−1.5 to 0 eV": 0.39, "−0.3 to 0 eV": 0.29, "0 to 0.3 eV": 0.25, "0 to 1.5 eV": 0.2}, "shares_at_the_fermi_level_percent": {"Al 3p": 50, "Pd 4d": 27, "Au 5d": 3, "the rest": 21}, "states_at_the_fermi_level_per_eV_per_atom_of_its_element": {"Pd 4d": 0.17, "Au 5d": 0.083, "Al 3p": 0.27}}, "structure": {"cell": {"a": 4.333, "b": 13.062, "c": 6.144}, "sites": [["Pd", "2a", 0, 0, 0], ["Pd", "4i", 0, 0.3363, 0], ["Pd", "4j", 0, 0.3308, 0.5], ["Au", "2d", 0, 0, 0.5], ["Al", "4l", 0, 0.5, 0.2447], ["Al", "8n", 0, 0.1697, 0.2459]], "relaxed_in": "r²SCAN", "starting_structure": "a calculated one from the Alexandria database"}, "ground_state": {"method": "r²SCAN", "program": "our DFT code", "energy_above_hull_meV_per_atom": 46, "magnetic_order": "none"}, "notes_on_the_results": {"notes": ["Within 1.5 eV of the Fermi level the density of states, per eV and atom and averaged over about 0.1 eV, is highest (0.53) at −1.35 eV. It stays above half of that from −1.68 to +0.13 eV, which reaches beyond those 1.5 eV. Within 1.5 eV of the Fermi level it is lowest (0.16) at the upper end of that range.", "The remaining notes are on the crystal's structure and ground state.", "The crystal's relaxation began in space group P2/m with 12 atoms in the primitive cell, and ended within 0.03 Å of the higher symmetry of space group Cmmm."]}, "run_times": {"this_property": ["Our DFT code, r²SCAN single point with density of states (12 atoms, 324 k-points, 1,760-point k-mesh for the density of states): 44 s on 16 vCPUs (AMD EPYC)."]}}